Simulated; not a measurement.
{"formula": "ScPd7Ge2", "space_group": "I4/mmm", "property": "orbital make-up of the electronic states", "method": {"name": "r²SCAN, with Löwdin's projections of the states", "program": "our DFT code", "known_error": "In our tests on 61 crystals, our DFT code and VASP agreed within 0.05 eV on a centre and 1 point on a share nine times in ten, but another choice of orbitals often changes a share by 10 to 60% of itself, and typically moves a centre by 0.1 eV, or by 0.3 for an early metal's d and 0.7 for a metal's p."}, "notes": ["Our DFT code projects the states on free atoms' orbitals, made orthogonal by Löwdin's method, and our own script averages over energy, so counts and shares are approximate.", "A shell's centre is the mean energy of the middle 80% of its filled states, over all its element's atoms, and its marks are the means around their 10% and 90% points. Its count includes its share of the bonds, so a formally empty shell has one too.", "Energies are from the Fermi level, and states are counted down to −12 eV, or −17 for Sc 3d, Ge 4s and Ge 4p. A shell may have gaps between its marks, so its centre is a mean and needn't be a level. Weight in a distant band can pull a mark far out, and the centre too.", "Densities of states are of both spins, and are converged to about 5%, except beside narrow peaks and in dips. Those at the Fermi level are averaged over about 0.1 eV, so beside a steep edge they take in its tail.", "The rest of the states lies in shells that aren't named, such as most elements' outer s, or in no orbital, as between the atoms. Most metals' empty p shells aren't projected on, so their neighbours' counts and shares take in part of that weight.", "The d shell of Sc is wide enough to take in part of the neighbours' states, so its weight in the filled states and at the Fermi level can be too high."], "values": {"filled_shells": {"Sc 3d": {"electrons_per_atom": 1.7, "centre_eV": -2.73, "lower_mark_eV": -4.7, "upper_mark_eV": -0.6}, "Pd 4d": {"electrons_per_atom": 9.3, "centre_eV": -3.28, "lower_mark_eV": -5.1, "upper_mark_eV": -1.7}, "Ge 4s": {"electrons_per_atom": 1.4, "centre_eV": -9.48, "lower_mark_eV": -10.7, "upper_mark_eV": -2.3}, "Ge 4p": {"electrons_per_atom": 2.7, "centre_eV": -4.26, "lower_mark_eV": -6.0, "upper_mark_eV": -1.0}}, "states_at_the_fermi_level_per_eV_per_atom": 0.3, "mean_states_per_eV_per_atom_in_ranges_from_the_fermi_level": {"−1.5 to 0 eV": 0.47, "−0.3 to 0 eV": 0.33, "0 to 0.3 eV": 0.3, "0 to 1.5 eV": 0.33}, "shares_at_the_fermi_level_percent": {"Pd 4d": 35, "Ge 4p": 25, "Sc 3d": 11, "Ge 4s": 5, "the rest": 24}, "states_at_the_fermi_level_per_eV_per_atom_of_its_element": {"Sc 3d": 0.31, "Pd 4d": 0.15, "Ge 4s": 0.077, "Ge 4p": 0.37}}, "structure": {"cell": {"a": 4.011, "c": 20.015}, "sites": [["Sc", "2a", 0, 0, 0], ["Pd", "2b", 0, 0, 0.5], ["Pd", "4d", 0, 0.5, 0.25], ["Pd", "8g", 0, 0.5, 0.1001], ["Ge", "4e", 0, 0, 0.3272]], "relaxed_in": "r²SCAN", "starting_structure": "a calculated one from the Alexandria database"}, "ground_state": {"method": "r²SCAN", "program": "our DFT code", "energy_above_hull_meV_per_atom": 32, "magnetic_order": "none"}, "notes_on_the_results": {"notes": ["Within 1.5 eV of the Fermi level the density of states, per eV and atom and averaged over about 0.1 eV, is highest (0.88) at −1.30 eV. Within 1.5 eV of the Fermi level it is lowest (0.17) at −0.55 eV."]}, "run_times": {"this_property": ["Our DFT code, r²SCAN single point with density of states (10 atoms, 9×9×9 k-mesh, 17×17×17 k-mesh for the density of states): 39 s on 16 vCPUs (AMD EPYC)."]}}